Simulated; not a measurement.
{"material": "Ta on GaN(0001)", "family": "contacts to nitride semiconductors", "design": {"semiconductor": "GaN", "face": "(0001)", "contact": "Ta"}, "name": "Ta on GaN(0001)", "semiconductor": "GaN", "semiconductor_face": "(0001)", "contact": "Ta", "contact_structure": "bcc", "contact_space_group": "Im-3m", "spin": "none, so any magnetic order is left out", "terminating_element": null, "segregated_element": null, "method": "Periodic cells of alternating semiconductor and contact, each with two interfaces and its own orientation of the contact, which takes the strain. The learned potential PET-MAD chose each cell's endings and arrangement. Our DFT code then relaxed all but the semiconductor's middle in r²SCAN (PAW, 480 eV). A barrier joins r²SCAN's Fermi level to the bulk's HSE06 band edges through the electrostatic potential in that middle, with spin–orbit coupling in the valence edge. It is the named face's, and the interface energy is the mean of that face's and the opposite one's. The interface energy is against the bulk semiconductor and the strained contact, whose strain energy is the learned potential's, at the chemical potentials given, which are in the middle of any range that is left free, and against the pure element for any added atoms. That with no reservoir has each cell at the potentials that favour it least, of those that the two crystals allow. A relaxation has settled once its forces are under 0.12 eV/Å and the next step promises under 0.03 eV, or once they are under 0.35 eV/Å and two steps have gained under 0.03 eV.", "check_against_measurements": {"summary": "This method failed its comparison with measurements on such contacts. Against published electron barriers of 13 contacts on GaN and AlN, it was 1.16 eV off (root mean square), though studies of n-type and p-type layers differ by more than that among themselves. Within one study, the difference between two contacts was 1.00 eV off, which is worse than the 0.42 eV of predicting none. AlGaN₂, BN, most compounds and interface energies are unchecked. That comparison came before the search was made to favour stoichiometric faces, and a rerun of most of its cases was still worse than predicting none. The calculated gaps of GaN and AlN are 3.15 and 5.61 eV, against a measured 3.43 (Liu et al., MRS Proceedings) and 6.02 (Physical Review B 82, 075208, 2010). So these values are this method's, and aren't known to be a real contact's.", "properties": {}}, "notes": ["on this polar face the barrier is rough, as the potential's slope in the semiconductor's middle is followed in a straight line to the face", "every interface is clean and at 0 K; the search lets the outer 3 to 4 Å of each crystal mix, which for a reactive metal can take up most or all of the contact, as that may be only 11 Å thick", "the search is short and can miss the lowest arrangement, and the barriers have no image lowering or band bending", "the k-mesh is shifted to leave out the zone's centre, so states at a band's very edge aren't sampled; a negative barrier means that the Fermi level lies in the band, and its size is rough", "VASP supplied the band edges' small steps from the k-mesh to the true extrema, and the spin–orbit shift", "in choosing the cells, any more or less N than a stoichiometric face has was priced at whichever end of the semiconductor's range of chemical potentials favours it least", "the search could add or remove outer atoms, so the element that meets the contact needn't be the one that usually ends this face"], "caution": "Some of these results are doubtful; see the notes after them.", "electron_barrier_eV": -0.1, "hole_barrier_eV": 3.26, "hse06_band_gap_eV": 3.15, "interface_energy_J_per_m2": -0.38, "interface_energy_with_no_reservoir_J_per_m2": 0.5, "values_are": "means over the cells", "cells_without_a_result": 0, "barrier_standard_error_eV": 0.27, "barrier_standard_error_is": "from these cells' scatter", "chemical_potentials_against_the_elements_eV": {"Ga": -0.65, "N": -0.65, "Ta": 0.0}, "cells": [{"contact_face": "(110)", "contact_strains_percent": [-1.5, -3.5], "area_angstrom2": 44.0, "formula": "Ga40N48Ta34", "electron_barrier_eV": 0.13, "hole_barrier_eV": 3.02, "interface_energy_J_per_m2": -0.63, "rough_electron_barrier_at_the_opposite_face_eV": 0.59, "k_mesh": [6, 4, 1], "largest_force_eV_per_angstrom": 0.076, "relaxation_settled": true, "thickest_mixed_layer_angstrom": 1.3, "contact_atoms": 34, "contact_atoms_over_3.6_angstrom_from_the_semiconductors": 13, "structure_from_the_learned_potential": {"lattice_angstrom": [[0.0, 5.523, 0.0], [-7.971, -2.761, 0.0], [2.111, -1.3, 36.195]], "species": ["Ta", "Ta", "Ta", "Ta", "Ta", "Ta", "N", "N", "Ta", "Ta", "Ta", "Ta", "Ta", "N", "N", "N", "N", "N", "Ga", "Ga", "Ga", "Ga", "Ga", "N", "N", "N", "N", "N", "Ga", "Ga", "Ga", "Ga", "Ga", "N", "N", "N", "N", "N", "Ga", "Ga", "Ga", "Ga", "Ga", "N", "N", "N", "N", "N", "Ga", "Ga", "Ga", "Ga", "Ga", "N", "N", "N", "N", "N", "Ga", "Ga", "Ga", "Ga", "Ga", "N", "N", "N", "N", "N", "Ga", "Ga", "Ga", "Ga", "Ga", "N", "N", "N", "N", "N", "Ga", "Ga", "Ga", "Ga", "Ga", "N", "Ga", "Ga", "N", "N", "N", "N", "Ga", "Ga", "Ga", "N", "N", "N", "Ta", "Ta", "Ta", "N", "Ta", "Ta", "N", "N", "Ta", "Ta", "Ta", "Ta", "Ta", "Ta", "Ta", "Ta", "Ta", "Ta", "Ta", "Ta", "Ta", "Ta", "Ta", "Ta", "Ta", "Ta"], "cartesian_positions_angstrom": [[-7.429, 2.335, -15.314], [-4.767, 0.775, -15.324], [-4.943, 3.569, -15.267], [-2.233, 4.282, -15.224], [-7.622, -0.395, -15.197], [-2.204, 1.492, -15.148], [-6.569, -1.832, -13.732], [-7.906, 1.072, -13.511], [-4.369, 2.538, -12.808], [-0.362, 0.24, -12.788], [-6.228, -0.051, -12.82], [-3.241, -0.054, -12.706], [-1.552, 2.853, -12.617], [-4.793, 2.748, -10.764], [0.001, 0.016, -10.742], [-6.373, -0.006, -10.743], [-3.186, -0.018, -10.65], [-1.565, 2.783, -10.59], [-6.377, 1.844, -10.082], [-3.196, 1.838, -10.047], [-4.79, -0.949, -10.055], [-7.938, -0.922, -10.019], [-1.578, 4.632, -9.996], [-6.376, 1.84, -8.14], [-3.194, 1.845, -8.114], [-4.785, -0.926, -8.123], [-7.958, -0.923, -8.098], [-1.584, 4.614, -8.081], [-1.592, 2.76, -7.453], [-3.193, 0.003, -7.451], [-4.787, 2.76, -7.455], [-6.369, 0.006, -7.453], [-7.956, 2.762, -7.439], [-6.374, 0.004, -5.518], [-3.19, 0.0, -5.515], [-4.783, 2.762, -5.519], [0.006, -0.0, -5.508], [-1.594, 2.76, -5.516], [0.003, 1.844, -4.86], [-4.782, -0.92, -4.86], [-6.373, 1.841, -4.856], [-1.593, 4.602, -4.862], [-3.188, 1.842, -4.861], [0.0, 1.841, -2.917], [-4.783, -0.92, -2.917], [-6.377, 1.841, -2.917], [-1.594, 4.602, -2.917], [-3.188, 1.841, -2.917], [-6.377, 0.0, -2.277], [-3.188, 0.0, -2.277], [-4.783, 2.761, -2.277], [0.0, 0.0, -2.277], [-1.594, 2.761, -2.277], [-6.377, 0.0, -0.32], [-3.188, 0.0, -0.32], [-4.783, 2.761, -0.32], [0.0, 0.0, -0.32], [-1.594, 2.761, -0.32], [0.0, 1.841, 0.32], [-4.783, -0.92, 0.32], [-6.377, 1.841, 0.32], [-1.594, 4.602, 0.32], [-3.188, 1.841, 0.32], [0.0, 1.841, 2.277], [-4.783, -0.92, 2.277], [-6.377, 1.841, 2.277], [-1.594, 4.602, 2.277], [-3.188, 1.841, 2.277], [-6.377, 0.0, 2.917], [-3.188, 0.0, 2.917], [-4.783, 2.761, 2.917], [0.0, 0.0, 2.917], [-1.594, 2.761, 2.917], [-6.363, -0.011, 4.893], [-3.206, 0.003, 4.87], [-4.776, 2.767, 4.897], [0.001, 0.0, 4.91], [-1.606, 2.76, 4.88], [-0.005, 1.869, 5.47], [-4.764, -0.922, 5.554], [-6.353, 1.826, 5.473], [-1.631, 4.605, 5.459], [-3.192, 1.825, 5.519], [-1.623, 4.618, 7.43], [-3.151, 0.027, 8.346], [-7.986, -2.769, 7.742], [-4.747, -0.918, 7.535], [-6.383, 1.811, 7.481], [-3.192, 1.826, 7.476], [-0.025, 1.856, 7.48], [-1.636, 2.8, 8.071], [-6.364, -0.038, 8.123], [-4.779, 2.741, 8.112], [-6.501, -0.27, 10.026], [-4.884, 2.482, 10.008], [-1.697, 3.132, 9.984], [-0.204, 2.34, 11.163], [-3.092, 1.94, 11.117], [-5.231, -1.474, 11.261], [-4.118, 0.211, 11.509], [-5.849, 1.265, 11.359], [-2.386, 4.7, 11.093], [-1.343, 0.784, 11.528], [-7.639, 1.089, 12.386], [-1.442, 1.078, 13.617], [-4.073, 0.248, 13.632], [-4.044, 3.007, 13.667], [-1.359, 3.829, 13.692], [-6.728, -0.517, 13.769], [-6.698, 2.301, 13.81], [-5.373, -1.58, 16.134], [-2.719, -0.659, 16.117], [-8.048, -2.486, 16.155], [-5.395, 1.184, 16.139], [-2.746, 2.098, 16.1], [-8.068, 0.273, 16.154], [-4.052, 3.012, 18.537], [-1.381, 3.937, 18.558], [-6.714, 2.109, 18.568], [-4.076, 0.253, 18.484], [-1.417, 1.17, 18.56], [-6.737, -0.657, 18.57]]}, "structure_relaxed_in_r2scan": {"lattice_angstrom": [[0.0, 5.523, 0.0], [-7.971, -2.761, 0.0], [2.251, -1.358, 36.208]], "species": ["Ta", "Ta", "Ta", "Ta", "Ta", "Ta", "N", "N", "Ta", "Ta", "Ta", "Ta", "Ta", "N", "N", "N", "N", "N", "Ga", "Ga", "Ga", "Ga", "Ga", "N", "N", "N", "N", "N", "Ga", "Ga", "Ga", "Ga", "Ga", "N", "N", "N", "N", "N", "Ga", "Ga", "Ga", "Ga", "Ga", "N", "N", "N", "N", "N", "Ga", "Ga", "Ga", "Ga", "Ga", "N", "N", "N", "N", "N", "Ga", "Ga", "Ga", "Ga", "Ga", "N", "N", "N", "N", "N", "Ga", "Ga", "Ga", "Ga", "Ga", "N", "N", "N", "N", "N", "Ga", "Ga", "Ga", "Ga", "Ga", "N", "Ga", "Ga", "N", "N", "N", "N", "Ga", "Ga", "Ga", "N", "N", "N", "Ta", "Ta", "Ta", "N", "Ta", "Ta", "N", "N", "Ta", "Ta", "Ta", "Ta", "Ta", "Ta", "Ta", "Ta", "Ta", "Ta", "Ta", "Ta", "Ta", "Ta", "Ta", "Ta", "Ta", "Ta"], "cartesian_positions_angstrom": [[-7.632, 2.411, -15.37], [-4.902, 0.826, -15.281], [-5.058, 3.592, -15.266], [-2.36, 4.334, -15.237], [-7.72, -0.32, -15.212], [-2.329, 1.567, -15.144], [-6.704, -1.832, -13.871], [-7.745, 1.087, -13.474], [-4.244, 2.594, -12.856], [-0.427, 0.274, -12.796], [-6.289, -0.187, -12.794], [-3.299, -0.002, -12.703], [-1.5, 2.889, -12.589], [-4.782, 2.745, -10.767], [-0.01, -0.002, -10.734], [-6.352, -0.005, -10.689], [-3.175, -0.01, -10.629], [-1.57, 2.768, -10.566], [-6.364, 1.843, -10.101], [-3.203, 1.838, -10.053], [-4.772, -0.955, -10.07], [-7.93, -0.933, -10.047], [-1.58, 4.626, -10.003], [-6.37, 1.84, -8.128], [-3.189, 1.839, -8.087], [-4.775, -0.933, -8.105], [-7.954, -0.93, -8.089], [-1.579, 4.604, -8.065], [-1.586, 2.751, -7.463], [-3.188, -0.002, -7.458], [-4.781, 2.756, -7.46], [-6.363, 0.001, -7.472], [-7.95, 2.758, -7.45], [-6.37, 0.001, -5.514], [-3.186, -0.003, -5.505], [-4.781, 2.759, -5.506], [0.009, -0.003, -5.5], [-1.588, 2.757, -5.507], [0.007, 1.841, -4.872], [-4.78, -0.922, -4.871], [-6.371, 1.838, -4.868], [-1.59, 4.599, -4.873], [-3.184, 1.839, -4.872], [0.0, 1.841, -2.917], [-4.783, -0.92, -2.917], [-6.377, 1.841, -2.917], [-1.594, 4.602, -2.917], [-3.188, 1.841, -2.917], [-6.377, 0.0, -2.277], [-3.188, 0.0, -2.277], [-4.783, 2.761, -2.277], [0.0, 0.0, -2.277], [-1.594, 2.761, -2.277], [-6.377, 0.0, -0.32], [-3.188, 0.0, -0.32], [-4.783, 2.761, -0.32], [0.0, 0.0, -0.32], [-1.594, 2.761, -0.32], [0.0, 1.841, 0.32], [-4.783, -0.92, 0.32], [-6.377, 1.841, 0.32], [-1.594, 4.602, 0.32], [-3.188, 1.841, 0.32], [0.0, 1.841, 2.277], [-4.783, -0.92, 2.277], [-6.377, 1.841, 2.277], [-1.594, 4.602, 2.277], [-3.188, 1.841, 2.277], [-6.377, 0.0, 2.917], [-3.188, 0.0, 2.917], [-4.783, 2.761, 2.917], [0.0, 0.0, 2.917], [-1.594, 2.761, 2.917], [-6.366, -0.008, 4.878], [-3.207, 0.005, 4.861], [-4.776, 2.766, 4.882], [-0.001, 0.004, 4.885], [-1.607, 2.76, 4.865], [-0.008, 1.87, 5.48], [-4.767, -0.921, 5.566], [-6.357, 1.829, 5.481], [-1.633, 4.604, 5.471], [-3.192, 1.825, 5.542], [-1.619, 4.619, 7.414], [-3.146, 0.02, 8.377], [-7.99, -2.761, 7.758], [-4.759, -0.918, 7.522], [-6.387, 1.815, 7.462], [-3.187, 1.834, 7.481], [-0.026, 1.862, 7.465], [-1.632, 2.81, 8.097], [-6.369, -0.032, 8.139], [-4.781, 2.745, 8.12], [-6.506, -0.228, 10.028], [-4.896, 2.483, 10.001], [-1.655, 3.158, 9.993], [-0.186, 2.366, 11.222], [-3.099, 1.964, 11.139], [-5.224, -1.442, 11.286], [-4.094, 0.228, 11.566], [-5.832, 1.299, 11.412], [-2.378, 4.688, 11.17], [-1.33, 0.808, 11.487], [-7.615, 1.134, 12.448], [-1.411, 1.066, 13.62], [-4.044, 0.217, 13.663], [-4.052, 2.995, 13.688], [-1.381, 3.839, 13.72], [-6.737, -0.51, 13.774], [-6.707, 2.31, 13.872], [-5.379, -1.586, 16.149], [-2.725, -0.662, 16.111], [-8.056, -2.501, 16.189], [-5.4, 1.176, 16.193], [-2.742, 2.099, 16.101], [-8.067, 0.261, 16.184], [-4.063, 2.982, 18.526], [-1.392, 3.946, 18.526], [-6.74, 2.099, 18.566], [-4.072, 0.227, 18.513], [-1.424, 1.171, 18.56], [-6.744, -0.665, 18.588]]}}, {"contact_face": "(211)", "contact_strains_percent": [2.3, -3.5], "area_angstrom2": 26.4, "formula": "Ga23N28Ta20", "electron_barrier_eV": 0.54, "hole_barrier_eV": 2.62, "interface_energy_J_per_m2": -0.66, "rough_electron_barrier_at_the_opposite_face_eV": 0.92, "k_mesh": [6, 6, 1], "largest_force_eV_per_angstrom": 0.108, "relaxation_settled": true, "thickest_mixed_layer_angstrom": 1.5, "contact_atoms": 20, "contact_atoms_over_3.6_angstrom_from_the_semiconductors": 10, "structure_from_the_learned_potential": {"lattice_angstrom": [[0.0, 5.523, 0.0], [-4.783, -2.761, 0.0], [0.144, -1.408, 35.08]], "species": ["Ta", "Ta", "Ta", "Ta", "Ta", "Ta", "N", "N", "N", "Ta", "Ga", "Ga", "N", "N", "N", "Ga", "Ga", "Ga", "N", "N", "N", "Ga", "Ga", "Ga", "N", "N", "N", "Ga", "Ga", "Ga", "N", "N", "N", "Ga", "Ga", "Ga", "N", "N", "N", "Ga", "Ga", "Ga", "N", "N", "N", "Ga", "Ga", "Ga", "N", "N", "Ga", "Ga", "Ga", "N", "N", "N", "Ta", "N", "Ta", "Ta", "N", "Ta", "Ta", "Ta", "Ta", "Ta", "Ta", "Ta", "Ta", "Ta", "Ta"], "cartesian_positions_angstrom": [[-1.956, 1.302, -15.068], [-4.329, -0.105, -15.044], [-1.392, 4.387, -13.73], [-3.759, 2.99, -13.594], [-1.299, 1.683, -12.339], [-3.734, 0.292, -12.24], [-0.228, 5.059, -12.16], [-2.502, 3.651, -12.093], [-2.279, 0.903, -10.67], [-1.476, 4.608, -10.561], [-4.563, -1.082, -9.976], [-3.484, 2.15, -9.828], [-1.572, 4.593, -8.299], [-4.783, -0.926, -8.067], [-3.197, 1.846, -7.957], [-3.144, -0.022, -7.48], [-1.582, 2.8, -7.477], [-0.052, -0.014, -7.406], [-3.175, -0.014, -5.526], [-0.019, 0.0, -5.484], [-1.584, 2.778, -5.522], [0.003, 1.85, -4.867], [-1.6, -0.924, -4.846], [-3.181, 1.839, -4.882], [0.0, 1.841, -2.917], [-1.594, -0.92, -2.917], [-3.188, 1.841, -2.917], [-3.188, 0.0, -2.277], [0.0, 0.0, -2.277], [-1.594, 2.761, -2.277], [-3.188, 0.0, -0.32], [0.0, 0.0, -0.32], [-1.594, 2.761, -0.32], [0.0, 1.841, 0.32], [-1.594, -0.92, 0.32], [-3.188, 1.841, 0.32], [0.0, 1.841, 2.277], [-1.594, -0.92, 2.277], [-3.188, 1.841, 2.277], [-3.188, 0.0, 2.917], [0.0, 0.0, 2.917], [-1.594, 2.761, 2.917], [-3.187, 0.012, 4.9], [0.011, -0.005, 4.9], [-1.611, 2.751, 4.912], [0.005, 1.842, 5.463], [-1.59, -0.916, 5.463], [-3.202, 1.834, 5.53], [-1.578, 4.596, 7.427], [0.002, 1.857, 7.428], [-1.569, 2.776, 7.989], [-3.158, -0.125, 8.14], [-0.094, 0.09, 8.144], [-3.209, 1.83, 7.684], [-3.034, -0.386, 10.048], [-0.251, 0.317, 10.051], [-3.96, 1.387, 10.444], [-0.409, 3.437, 11.674], [-1.625, -0.068, 11.666], [-4.056, -1.38, 11.668], [-2.715, 2.108, 11.667], [-1.556, 2.78, 13.219], [-3.937, 1.407, 13.299], [-1.028, 0.331, 14.587], [-3.411, -1.064, 14.59], [-0.605, 3.33, 15.949], [-3.002, 1.943, 15.965], [-0.21, 0.792, 17.315], [-2.605, -0.585, 17.318], [-4.59, 1.028, 18.696], [-2.202, 2.407, 18.67]]}, "structure_relaxed_in_r2scan": {"lattice_angstrom": [[0.0, 5.523, 0.0], [-4.783, -2.761, 0.0], [0.023, -1.555, 34.986]], "species": ["Ta", "Ta", "Ta", "Ta", "Ta", "Ta", "N", "N", "N", "Ta", "Ga", "Ga", "N", "N", "N", "Ga", "Ga", "Ga", "N", "N", "N", "Ga", "Ga", "Ga", "N", "N", "N", "Ga", "Ga", "Ga", "N", "N", "N", "Ga", "Ga", "Ga", "N", "N", "N", "Ga", "Ga", "Ga", "N", "N", "N", "Ga", "Ga", "Ga", "N", "N", "Ga", "Ga", "Ga", "N", "N", "N", "Ta", "N", "Ta", "Ta", "N", "Ta", "Ta", "Ta", "Ta", "Ta", "Ta", "Ta", "Ta", "Ta", "Ta"], "cartesian_positions_angstrom": [[-1.93, 1.407, -15.073], [-4.303, -0.008, -15.03], [-1.384, 4.492, -13.735], [-3.745, 3.099, -13.6], [-1.294, 1.803, -12.368], [-3.72, 0.38, -12.183], [-0.204, 5.148, -12.158], [-2.482, 3.701, -12.048], [-2.07, 1.031, -10.624], [-1.392, 4.678, -10.614], [-4.579, -1.009, -9.98], [-3.539, 2.012, -9.813], [-1.581, 4.592, -8.294], [-4.783, -0.922, -8.053], [-3.194, 1.846, -7.941], [-3.146, -0.028, -7.474], [-1.581, 2.802, -7.48], [-0.056, -0.01, -7.422], [-3.175, -0.016, -5.511], [-0.02, -0.001, -5.483], [-1.589, 2.777, -5.513], [-0.001, 1.847, -4.874], [-1.599, -0.926, -4.85], [-3.185, 1.839, -4.89], [0.0, 1.841, -2.917], [-1.594, -0.92, -2.917], [-3.188, 1.841, -2.917], [-3.188, 0.0, -2.277], [0.0, 0.0, -2.277], [-1.594, 2.761, -2.277], [-3.188, 0.0, -0.32], [0.0, 0.0, -0.32], [-1.594, 2.761, -0.32], [0.0, 1.841, 0.32], [-1.594, -0.92, 0.32], [-3.188, 1.841, 0.32], [0.0, 1.841, 2.277], [-1.594, -0.92, 2.277], [-3.188, 1.841, 2.277], [-3.188, 0.0, 2.917], [0.0, 0.0, 2.917], [-1.594, 2.761, 2.917], [-3.183, 0.021, 4.873], [0.019, -0.005, 4.873], [-1.613, 2.75, 4.868], [-0.002, 1.851, 5.473], [-1.588, -0.927, 5.473], [-3.187, 1.843, 5.58], [-1.564, 4.596, 7.395], [0.009, 1.871, 7.395], [-1.519, 2.806, 8.204], [-3.143, -0.132, 8.093], [-0.091, 0.106, 8.091], [-3.193, 1.838, 7.659], [-3.067, -0.404, 10.021], [-0.292, 0.309, 10.018], [-4.028, 1.358, 10.364], [-0.478, 3.412, 11.622], [-1.664, -0.073, 11.638], [-4.088, -1.407, 11.635], [-2.77, 2.083, 11.608], [-1.613, 2.742, 13.163], [-3.999, 1.377, 13.245], [-1.126, 0.29, 14.521], [-3.505, -1.118, 14.511], [-0.7, 3.293, 15.867], [-3.088, 1.903, 15.9], [-0.296, 0.756, 17.221], [-2.683, -0.631, 17.252], [-4.681, 0.989, 18.607], [-2.281, 2.354, 18.592]]}}, {"contact_face": "(110)", "contact_strains_percent": [3.4, -3.5], "area_angstrom2": 61.6, "formula": "Ga56N65Ta47", "electron_barrier_eV": -0.45, "hole_barrier_eV": 3.6, "interface_energy_J_per_m2": -0.14, "rough_electron_barrier_at_the_opposite_face_eV": 0.92, "k_mesh": [6, 2, 1], "largest_force_eV_per_angstrom": 0.119, "relaxation_settled": true, "thickest_mixed_layer_angstrom": 1.3, "contact_atoms": 47, "contact_atoms_over_3.6_angstrom_from_the_semiconductors": 24, "structure_from_the_learned_potential": {"lattice_angstrom": [[0.0, 5.523, 0.0], [-11.159, -2.761, 0.0], [0.351, -1.672, 35.806]], "species": ["Ta", "Ta", "Ta", "Ta", "Ta", "Ta", "Ta", "Ta", "N", "N", "Ta", "Ta", "Ta", "Ta", "Ta", "Ta", "Ta", "N", "N", "N", "N", "N", "N", "N", "Ga", "Ga", "Ga", "Ga", "Ga", "Ga", "Ga", "N", "N", "N", "N", "N", "N", "N", "Ga", "Ga", "Ga", "Ga", "Ga", "Ga", "Ga", "N", "N", "N", "N", "N", "N", "N", "Ga", "Ga", "Ga", "Ga", "Ga", "Ga", "Ga", "N", "N", "N", "N", "N", "N", "N", "Ga", "Ga", "Ga", "Ga", "Ga", "Ga", "Ga", "N", "N", "N", "N", "N", "N", "N", "Ga", "Ga", "Ga", "Ga", "Ga", "Ga", "Ga", "N", "N", "N", "N", "N", "N", "N", "Ga", "Ga", "Ga", "Ga", "Ga", "Ga", "Ga", "N", "N", "N", "N", "N", "N", "N", "Ga", "Ga", "Ga", "Ga", "Ga", "Ga", "Ga", "Ga", "Ga", "Ga", "N", "N", "N", "N", "N", "N", "N", "Ga", "Ga", "Ga", "Ga", "Ta", "N", "N", "N", "N", "N", "N", "N", "Ta", "Ta", "Ta", "Ta", "Ta", "Ta", "Ta", "Ta", "Ta", "Ta", "Ta", "Ta", "Ta", "Ta", "Ta", "Ta", "Ta", "Ta", "Ta", "Ta", "Ta", "Ta", "Ta", "Ta", "Ta", "Ta", "Ta", "Ta", "Ta", "Ta", "Ta"], "cartesian_positions_angstrom": [[-9.091, 1.635, -15.341], [-6.25, 2.079, -15.144], [-0.601, 3.76, -15.261], [-10.308, -1.429, -15.244], [-3.392, 3.007, -15.084], [-4.693, -0.191, -15.107], [-1.93, 0.694, -15.136], [-7.55, -0.864, -15.099], [-7.822, 0.963, -13.812], [-1.678, 0.807, -13.048], [-11.04, 2.586, -12.817], [-5.241, 3.193, -12.81], [-8.043, 2.842, -12.762], [-9.53, 0.039, -12.778], [-3.088, -0.508, -12.731], [-1.306, 2.727, -12.72], [-6.332, 0.171, -12.616], [-4.799, 2.766, -10.788], [-3.192, -0.035, -10.71], [-11.143, 2.751, -10.708], [-9.536, -0.003, -10.702], [-7.971, 2.779, -10.687], [-1.586, 2.736, -10.69], [-6.369, 0.048, -10.594], [-3.211, 1.826, -10.114], [-11.13, -0.948, -10.048], [-1.564, 4.597, -10.042], [-9.563, 1.839, -10.046], [-4.77, -0.932, -10.022], [-7.971, -0.912, -10.017], [-6.373, 1.898, -10.002], [-3.198, 1.839, -8.155], [-1.588, 4.6, -8.115], [-11.152, -0.924, -8.116], [-4.778, -0.928, -8.101], [-9.559, 1.84, -8.109], [-7.971, -0.918, -8.092], [-6.371, 1.857, -8.085], [-1.6, 2.754, -7.475], [-3.182, 0.008, -7.464], [0.005, 5.52, -7.451], [-6.372, 0.004, -7.449], [-9.568, 0.004, -7.445], [-4.767, 2.76, -7.44], [-7.974, 2.766, -7.436], [-9.566, 0.001, -5.51], [-6.374, 0.001, -5.512], [-7.971, 2.762, -5.504], [-3.186, 0.002, -5.523], [-4.777, 2.761, -5.508], [0.0, -0.001, -5.514], [-1.596, 2.758, -5.529], [-0.002, 1.841, -4.863], [-7.97, -0.917, -4.859], [-9.566, 1.842, -4.857], [-4.778, -0.917, -4.862], [-6.374, 1.842, -4.859], [-1.594, 4.599, -4.866], [-3.183, 1.84, -4.86], [0.0, 1.841, -2.917], [-7.971, -0.92, -2.917], [-9.565, 1.841, -2.917], [-4.783, -0.92, -2.917], [-6.377, 1.841, -2.917], [-1.594, 4.602, -2.917], [-3.188, 1.841, -2.917], [-9.565, 0.0, -2.277], [-6.377, 0.0, -2.277], [-7.971, 2.761, -2.277], [-3.188, 0.0, -2.277], [-4.783, 2.761, -2.277], [0.0, 0.0, -2.277], [-1.594, 2.761, -2.277], [-9.565, 0.0, -0.32], [-6.377, 0.0, -0.32], [-7.971, 2.761, -0.32], [-3.188, 0.0, -0.32], [-4.783, 2.761, -0.32], [0.0, 0.0, -0.32], [-1.594, 2.761, -0.32], [0.0, 1.841, 0.32], [-7.971, -0.92, 0.32], [-9.565, 1.841, 0.32], [-4.783, -0.92, 0.32], [-6.377, 1.841, 0.32], [-1.594, 4.602, 0.32], [-3.188, 1.841, 0.32], [0.0, 1.841, 2.277], [-7.971, -0.92, 2.277], [-9.565, 1.841, 2.277], [-4.783, -0.92, 2.277], [-6.377, 1.841, 2.277], [-1.594, 4.602, 2.277], [-3.188, 1.841, 2.277], [-9.565, 0.0, 2.917], [-6.377, 0.0, 2.917], [-7.971, 2.761, 2.917], [-3.188, 0.0, 2.917], [-4.783, 2.761, 2.917], [0.0, 0.0, 2.917], [-1.594, 2.761, 2.917], [-9.545, 0.0, 4.886], [-6.378, -0.02, 4.885], [-7.998, 2.761, 4.884], [-3.188, 0.02, 4.923], [-4.81, 2.768, 4.912], [-0.002, -0.017, 4.889], [-1.568, 2.769, 4.91], [0.052, 1.815, 5.466], [-7.969, -0.933, 5.528], [-9.572, 1.828, 5.531], [-4.788, -0.904, 5.501], [-6.435, 1.812, 5.455], [-1.589, 4.617, 5.507], [-3.186, 1.889, 5.448], [-5.036, 2.705, 7.913], [-1.343, 2.715, 7.954], [-3.189, 0.234, 8.002], [-11.028, -1.0, 7.439], [-6.518, 1.752, 7.424], [-3.188, 2.013, 7.47], [-7.95, -0.952, 7.498], [-9.594, 1.81, 7.505], [-4.77, -0.9, 7.528], [-1.608, 4.626, 7.535], [-8.042, 2.755, 8.163], [-9.498, -0.007, 8.177], [-6.406, -0.039, 8.21], [0.026, 5.494, 8.224], [-3.207, 3.638, 9.395], [-9.576, 0.061, 10.104], [-7.972, 2.827, 10.095], [-4.862, 2.668, 9.986], [-0.051, 0.006, 10.132], [-6.356, -0.018, 10.129], [-1.558, 2.703, 10.038], [-3.202, 0.01, 10.06], [-6.43, 1.819, 11.043], [-8.066, -0.856, 11.159], [-9.609, 1.93, 11.17], [-0.043, 1.881, 11.172], [-3.212, 1.669, 11.281], [-4.868, -1.035, 11.288], [-1.572, 4.604, 11.303], [-7.917, 1.373, 13.506], [-9.343, -1.709, 13.53], [-10.736, 0.782, 13.552], [-6.512, -0.988, 13.611], [-5.139, 2.205, 13.604], [-0.958, 0.542, 13.615], [-2.354, 2.981, 13.691], [-3.7, -0.105, 13.701], [-5.844, 0.622, 15.953], [-4.453, 3.752, 15.992], [-8.624, -0.08, 15.878], [-7.234, 3.016, 15.906], [-0.252, 2.024, 15.922], [-10.014, 2.343, 15.896], [-3.054, 1.356, 15.998], [-1.646, 4.462, 15.966], [-6.525, -0.97, 18.293], [-5.14, 2.136, 18.354], [-9.33, -1.617, 18.221], [-7.909, 1.49, 18.245], [-0.966, 0.511, 18.281], [-10.717, 0.844, 18.251], [-3.74, -0.229, 18.356], [-2.375, 2.897, 18.34]]}, "structure_relaxed_in_r2scan": {"lattice_angstrom": [[0.0, 5.523, 0.0], [-11.159, -2.761, 0.0], [0.337, -1.718, 35.825]], "species": ["Ta", "Ta", "Ta", "Ta", "Ta", "Ta", "Ta", "Ta", "N", "N", "Ta", "Ta", "Ta", "Ta", "Ta", "Ta", "Ta", "N", "N", "N", "N", "N", "N", "N", "Ga", "Ga", "Ga", "Ga", "Ga", "Ga", "Ga", "N", "N", "N", "N", "N", "N", "N", "Ga", "Ga", "Ga", "Ga", "Ga", "Ga", "Ga", "N", "N", "N", "N", "N", "N", "N", "Ga", "Ga", "Ga", "Ga", "Ga", "Ga", "Ga", "N", "N", "N", "N", "N", "N", "N", "Ga", "Ga", "Ga", "Ga", "Ga", "Ga", "Ga", "N", "N", "N", "N", "N", "N", "N", "Ga", "Ga", "Ga", "Ga", "Ga", "Ga", "Ga", "N", "N", "N", "N", "N", "N", "N", "Ga", "Ga", "Ga", "Ga", "Ga", "Ga", "Ga", "N", "N", "N", "N", "N", "N", "N", "Ga", "Ga", "Ga", "Ga", "Ga", "Ga", "Ga", "Ga", "Ga", "Ga", "N", "N", "N", "N", "N", "N", "N", "Ga", "Ga", "Ga", "Ga", "Ta", "N", "N", "N", "N", "N", "N", "N", "Ta", "Ta", "Ta", "Ta", "Ta", "Ta", "Ta", "Ta", "Ta", "Ta", "Ta", "Ta", "Ta", "Ta", "Ta", "Ta", "Ta", "Ta", "Ta", "Ta", "Ta", "Ta", "Ta", "Ta", "Ta", "Ta", "Ta", "Ta", "Ta", "Ta", "Ta"], "cartesian_positions_angstrom": [[-9.143, 1.684, -15.347], [-6.309, 2.096, -15.142], [-0.639, 3.797, -15.265], [-10.336, -1.37, -15.206], [-3.431, 3.039, -15.093], [-4.709, -0.134, -15.06], [-1.943, 0.729, -15.123], [-7.576, -0.825, -15.161], [-7.82, 1.021, -13.886], [-1.694, 0.816, -13.029], [-11.091, 2.516, -12.828], [-5.241, 3.16, -12.851], [-8.054, 2.92, -12.759], [-9.484, 0.096, -12.759], [-3.057, -0.548, -12.741], [-1.27, 2.76, -12.718], [-6.493, 0.072, -12.601], [-4.794, 2.762, -10.767], [-3.199, -0.037, -10.695], [-11.137, 2.745, -10.679], [-9.554, -0.021, -10.667], [-7.974, 2.787, -10.657], [-1.581, 2.724, -10.662], [-6.355, 0.043, -10.566], [-3.212, 1.817, -10.117], [-11.135, -0.96, -10.046], [-1.567, 4.588, -10.071], [-9.563, 1.832, -10.073], [-4.772, -0.94, -10.043], [-7.967, -0.91, -10.03], [-6.372, 1.897, -10.03], [-3.195, 1.835, -8.13], [-1.589, 4.598, -8.097], [-11.153, -0.93, -8.086], [-4.774, -0.93, -8.081], [-9.555, 1.834, -8.09], [-7.968, -0.918, -8.069], [-6.37, 1.853, -8.075], [-1.598, 2.752, -7.486], [-3.18, 0.001, -7.477], [0.006, 5.511, -7.466], [-6.368, 0.002, -7.466], [-9.565, 0.0, -7.457], [-4.769, 2.757, -7.455], [-7.972, 2.762, -7.454], [-9.565, -0.002, -5.498], [-6.372, 0.0, -5.503], [-7.969, 2.76, -5.496], [-3.184, 0.001, -5.51], [-4.776, 2.76, -5.498], [0.002, -0.003, -5.504], [-1.595, 2.757, -5.516], [-0.001, 1.839, -4.879], [-7.968, -0.92, -4.876], [-9.564, 1.839, -4.874], [-4.778, -0.919, -4.878], [-6.373, 1.84, -4.875], [-1.592, 4.598, -4.882], [-3.183, 1.838, -4.876], [0.0, 1.841, -2.917], [-7.971, -0.92, -2.917], [-9.565, 1.841, -2.917], [-4.783, -0.92, -2.917], [-6.377, 1.841, -2.917], [-1.594, 4.602, -2.917], [-3.188, 1.841, -2.917], [-9.565, 0.0, -2.277], [-6.377, 0.0, -2.277], [-7.971, 2.761, -2.277], [-3.188, 0.0, -2.277], [-4.783, 2.761, -2.277], [0.0, 0.0, -2.277], [-1.594, 2.761, -2.277], [-9.565, 0.0, -0.32], [-6.377, 0.0, -0.32], [-7.971, 2.761, -0.32], [-3.188, 0.0, -0.32], [-4.783, 2.761, -0.32], [0.0, 0.0, -0.32], [-1.594, 2.761, -0.32], [0.0, 1.841, 0.32], [-7.971, -0.92, 0.32], [-9.565, 1.841, 0.32], [-4.783, -0.92, 0.32], [-6.377, 1.841, 0.32], [-1.594, 4.602, 0.32], [-3.188, 1.841, 0.32], [0.0, 1.841, 2.277], [-7.971, -0.92, 2.277], [-9.565, 1.841, 2.277], [-4.783, -0.92, 2.277], [-6.377, 1.841, 2.277], [-1.594, 4.602, 2.277], [-3.188, 1.841, 2.277], [-9.565, 0.0, 2.917], [-6.377, 0.0, 2.917], [-7.971, 2.761, 2.917], [-3.188, 0.0, 2.917], [-4.783, 2.761, 2.917], [0.0, 0.0, 2.917], [-1.594, 2.761, 2.917], [-9.542, 0.001, 4.863], [-6.375, -0.019, 4.868], [-7.996, 2.763, 4.863], [-3.189, 0.021, 4.905], [-4.806, 2.769, 4.89], [-0.004, -0.018, 4.869], [-1.571, 2.77, 4.887], [0.052, 1.817, 5.47], [-7.968, -0.932, 5.538], [-9.571, 1.829, 5.536], [-4.788, -0.906, 5.529], [-6.432, 1.814, 5.467], [-1.589, 4.615, 5.532], [-3.187, 1.889, 5.476], [-5.07, 2.699, 7.967], [-1.304, 2.705, 7.994], [-3.186, 0.251, 8.037], [-11.009, -1.002, 7.406], [-6.534, 1.753, 7.406], [-3.19, 2.02, 7.462], [-7.946, -0.95, 7.48], [-9.59, 1.81, 7.476], [-4.77, -0.901, 7.521], [-1.61, 4.62, 7.523], [-8.052, 2.761, 8.186], [-9.49, -0.001, 8.196], [-6.41, -0.032, 8.228], [0.035, 5.495, 8.224], [-3.203, 3.63, 9.353], [-9.592, 0.096, 10.091], [-7.991, 2.845, 10.092], [-4.872, 2.673, 9.982], [-0.039, 0.042, 10.112], [-6.365, 0.002, 10.133], [-1.535, 2.698, 9.995], [-3.196, 0.001, 10.054], [-6.478, 1.872, 11.121], [-8.087, -0.806, 11.202], [-9.609, 1.953, 11.214], [-0.048, 1.913, 11.217], [-3.191, 1.667, 11.273], [-4.91, -1.028, 11.268], [-1.534, 4.612, 11.271], [-7.914, 1.355, 13.527], [-9.349, -1.734, 13.574], [-10.73, 0.775, 13.589], [-6.505, -1.037, 13.593], [-5.084, 2.175, 13.606], [-0.939, 0.512, 13.612], [-2.322, 2.99, 13.645], [-3.693, -0.117, 13.696], [-5.854, 0.606, 15.984], [-4.464, 3.777, 16.014], [-8.626, -0.12, 15.922], [-7.233, 2.974, 15.957], [-0.262, 2.025, 15.94], [-10.012, 2.323, 15.942], [-3.085, 1.382, 15.971], [-1.66, 4.486, 15.973], [-6.536, -0.988, 18.305], [-5.155, 2.121, 18.368], [-9.342, -1.63, 18.233], [-7.927, 1.457, 18.244], [-1.003, 0.533, 18.283], [-10.75, 0.857, 18.259], [-3.754, -0.226, 18.353], [-2.406, 2.924, 18.317]]}}, {"contact_face": "(110)", "contact_strains_percent": [4.4, -6.4], "area_angstrom2": 52.8, "formula": "Ga48N56Ta41", "electron_barrier_eV": -0.64, "hole_barrier_eV": 3.79, "interface_energy_J_per_m2": -0.09, "rough_electron_barrier_at_the_opposite_face_eV": 0.79, "k_mesh": [6, 4, 1], "largest_force_eV_per_angstrom": 0.076, "relaxation_settled": true, "thickest_mixed_layer_angstrom": 0.9, "contact_atoms": 41, "contact_atoms_over_3.6_angstrom_from_the_semiconductors": 23, "structure_from_the_learned_potential": {"lattice_angstrom": [[0.0, 5.523, 0.0], [-9.565, 0.0, 0.0], [-1.028, 0.521, 35.936]], "species": ["Ta", "Ta", "Ta", "Ta", "Ta", "Ta", "Ta", "N", "N", "Ta", "Ta", "Ta", "Ta", "Ta", "Ta", "N", "N", "N", "N", "N", "N", "Ga", "Ga", "Ga", "Ga", "Ga", "Ga", "N", "N", "N", "N", "N", "N", "Ga", "Ga", "Ga", "Ga", "Ga", "Ga", "N", "N", "N", "N", "N", "N", "Ga", "Ga", "Ga", "Ga", "Ga", "Ga", "N", "N", "N", "N", "N", "N", "Ga", "Ga", "Ga", "Ga", "Ga", "Ga", "N", "N", "N", "N", "N", "N", "Ga", "Ga", "Ga", "Ga", "Ga", "Ga", "N", "N", "N", "N", "N", "N", "Ga", "Ga", "Ga", "Ga", "Ga", "Ga", "N", "N", "N", "N", "N", "N", "Ga", "Ga", "Ga", "Ga", "Ga", "Ga", "Ga", "Ga", "Ga", "N", "N", "N", "N", "N", "N", "Ga", "Ga", "Ga", "Ta", "N", "N", "N", "N", "N", "N", "Ta", "Ta", "Ta", "Ta", "Ta", "Ta", "Ta", "Ta", "Ta", "Ta", "Ta", "Ta", "Ta", "Ta", "Ta", "Ta", "Ta", "Ta", "Ta", "Ta", "Ta", "Ta", "Ta", "Ta", "Ta", "Ta", "Ta"], "cartesian_positions_angstrom": [[-0.142, 3.358, -15.243], [-4.359, 4.783, -15.27], [-8.395, 0.943, -15.239], [-3.02, 2.469, -15.264], [-5.697, 1.609, -15.154], [-7.032, 4.041, -15.132], [-1.592, 0.145, -15.072], [-3.166, 3.844, -13.525], [-1.507, 0.574, -13.019], [-1.547, 2.58, -12.863], [-9.232, 5.301, -12.767], [-3.522, 0.263, -12.746], [-4.869, 2.974, -12.753], [-7.867, 2.559, -12.752], [-6.371, 0.017, -12.664], [-1.59, 2.769, -10.774], [-9.536, 5.478, -10.702], [-3.21, 0.024, -10.701], [-7.967, 2.742, -10.705], [-4.773, 2.798, -10.686], [-6.376, 5.52, -10.624], [-1.598, 4.61, -10.087], [-0.007, 1.813, -10.076], [-3.177, 1.871, -10.047], [-6.357, 1.851, -10.03], [-7.967, 4.574, -10.009], [-4.769, 4.62, -10.0], [-1.596, 4.602, -8.139], [-0.002, 1.838, -8.136], [-3.183, 1.848, -8.116], [-6.371, 1.846, -8.101], [-7.969, 4.594, -8.089], [-4.777, 4.607, -8.08], [-0.007, 5.522, -7.462], [-1.588, 2.769, -7.463], [-3.175, 0.006, -7.453], [-7.976, 2.752, -7.448], [-6.376, 0.002, -7.44], [-4.775, 2.763, -7.441], [-6.377, 0.001, -5.508], [-7.973, 2.758, -5.514], [-3.183, 0.002, -5.516], [-4.78, 2.761, -5.508], [-0.002, 0.001, -5.523], [-1.591, 2.763, -5.524], [-7.973, 4.602, -4.863], [-0.001, 1.84, -4.862], [-4.779, 4.605, -4.861], [-6.376, 1.842, -4.858], [-1.592, 4.602, -4.862], [-3.183, 1.843, -4.861], [-7.971, 4.602, -2.917], [0.0, 1.841, -2.917], [-4.783, 4.602, -2.917], [-6.377, 1.841, -2.917], [-1.594, 4.602, -2.917], [-3.188, 1.841, -2.917], [-6.377, 0.0, -2.277], [-7.971, 2.761, -2.277], [-3.188, 0.0, -2.277], [-4.783, 2.761, -2.277], [0.0, 0.0, -2.277], [-1.594, 2.761, -2.277], [-6.377, 0.0, -0.32], [-7.971, 2.761, -0.32], [-3.188, 0.0, -0.32], [-4.783, 2.761, -0.32], [0.0, 0.0, -0.32], [-1.594, 2.761, -0.32], [-7.971, 4.602, 0.32], [0.0, 1.841, 0.32], [-4.783, 4.602, 0.32], [-6.377, 1.841, 0.32], [-1.594, 4.602, 0.32], [-3.188, 1.841, 0.32], [-7.971, 4.602, 2.277], [0.0, 1.841, 2.277], [-4.783, 4.602, 2.277], [-6.377, 1.841, 2.277], [-1.594, 4.602, 2.277], [-3.188, 1.841, 2.277], [-6.377, 0.0, 2.917], [-7.971, 2.761, 2.917], [-3.188, 0.0, 2.917], [-4.783, 2.761, 2.917], [0.0, 0.0, 2.917], [-1.594, 2.761, 2.917], [-6.371, -0.019, 4.894], [-7.949, 2.771, 4.91], [-3.197, -0.024, 4.891], [-4.787, 2.763, 4.877], [0.0, 0.018, 4.925], [-1.618, 2.767, 4.911], [-7.963, 4.617, 5.512], [0.002, 1.886, 5.446], [-4.785, 4.584, 5.544], [-6.343, 1.812, 5.471], [-1.602, 4.616, 5.506], [-3.23, 1.808, 5.46], [-1.824, 2.698, 7.924], [-7.749, 2.717, 7.966], [-9.564, 0.231, 8.004], [-6.279, 1.757, 7.446], [-3.304, 1.744, 7.429], [-9.565, 2.008, 7.47], [-4.788, 4.564, 7.52], [-1.586, 4.621, 7.535], [-7.977, 4.63, 7.54], [-4.786, 2.751, 8.196], [-3.223, 5.478, 8.226], [-6.343, 5.495, 8.242], [-0.026, 3.658, 9.419], [-4.781, 2.816, 10.118], [-1.679, 2.671, 10.0], [-3.177, 5.502, 10.144], [-6.4, 0.032, 10.155], [-7.938, 2.735, 10.06], [-0.015, 5.556, 10.071], [-3.24, 1.817, 11.067], [-4.863, 4.663, 11.201], [-6.427, 1.921, 11.204], [-0.029, 1.691, 11.296], [-1.675, 4.49, 11.308], [-7.957, 4.641, 11.326], [-4.666, 1.339, 13.563], [-6.06, 3.725, 13.617], [-3.296, 4.535, 13.647], [-1.948, 2.237, 13.63], [-7.397, 0.667, 13.652], [-8.785, 3.066, 13.709], [-0.535, 5.478, 13.721], [-2.627, 0.637, 16.002], [-1.263, 3.807, 16.02], [-9.45, 1.444, 16.035], [-5.345, 5.35, 15.981], [-3.991, 2.982, 15.978], [-8.072, 4.582, 16.014], [-6.713, 2.198, 16.0], [-3.283, 4.578, 18.366], [-1.948, 2.215, 18.389], [-0.57, 5.384, 18.386], [-6.028, 3.762, 18.373], [-4.669, 1.391, 18.331], [-8.771, 3.017, 18.401], [-7.4, 0.624, 18.392]]}, "structure_relaxed_in_r2scan": {"lattice_angstrom": [[0.0, 5.523, 0.0], [-9.565, 0.0, 0.0], [-1.009, 0.563, 36.043]], "species": ["Ta", "Ta", "Ta", "Ta", "Ta", "Ta", "Ta", "N", "N", "Ta", "Ta", "Ta", "Ta", "Ta", "Ta", "N", "N", "N", "N", "N", "N", "Ga", "Ga", "Ga", "Ga", "Ga", "Ga", "N", "N", "N", "N", "N", "N", "Ga", "Ga", "Ga", "Ga", "Ga", "Ga", "N", "N", "N", "N", "N", "N", "Ga", "Ga", "Ga", "Ga", "Ga", "Ga", "N", "N", "N", "N", "N", "N", "Ga", "Ga", "Ga", "Ga", "Ga", "Ga", "N", "N", "N", "N", "N", "N", "Ga", "Ga", "Ga", "Ga", "Ga", "Ga", "N", "N", "N", "N", "N", "N", "Ga", "Ga", "Ga", "Ga", "Ga", "Ga", "N", "N", "N", "N", "N", "N", "Ga", "Ga", "Ga", "Ga", "Ga", "Ga", "Ga", "Ga", "Ga", "N", "N", "N", "N", "N", "N", "Ga", "Ga", "Ga", "Ta", "N", "N", "N", "N", "N", "N", "Ta", "Ta", "Ta", "Ta", "Ta", "Ta", "Ta", "Ta", "Ta", "Ta", "Ta", "Ta", "Ta", "Ta", "Ta", "Ta", "Ta", "Ta", "Ta", "Ta", "Ta", "Ta", "Ta", "Ta", "Ta", "Ta", "Ta"], "cartesian_positions_angstrom": [[-0.167, 3.255, -15.233], [-4.412, 4.753, -15.268], [-8.382, 0.876, -15.232], [-3.018, 2.421, -15.276], [-5.715, 1.598, -15.187], [-7.068, 3.958, -15.106], [-1.586, 0.075, -15.05], [-3.19, 3.837, -13.575], [-1.512, 0.478, -12.972], [-1.634, 2.48, -12.899], [-9.206, 5.301, -12.789], [-3.547, 0.254, -12.749], [-4.905, 2.965, -12.801], [-7.83, 2.415, -12.742], [-6.361, 0.051, -12.632], [-1.585, 2.783, -10.76], [-9.529, 5.482, -10.682], [-3.209, 0.027, -10.677], [-7.966, 2.758, -10.7], [-4.787, 2.804, -10.655], [-6.378, 5.512, -10.591], [-1.596, 4.616, -10.1], [-0.009, 1.821, -10.095], [-3.187, 1.882, -10.081], [-6.353, 1.856, -10.043], [-7.969, 4.58, -10.008], [-4.765, 4.615, -10.016], [-1.594, 4.609, -8.123], [-0.001, 1.845, -8.121], [-3.182, 1.857, -8.105], [-6.375, 1.85, -8.08], [-7.968, 4.597, -8.063], [-4.776, 4.614, -8.058], [-0.006, 5.527, -7.475], [-1.59, 2.773, -7.479], [-3.177, 0.015, -7.47], [-7.975, 2.754, -7.456], [-6.373, 0.007, -7.451], [-4.775, 2.768, -7.457], [-6.377, 0.004, -5.495], [-7.973, 2.76, -5.499], [-3.182, 0.007, -5.506], [-4.78, 2.763, -5.498], [-0.001, 0.005, -5.511], [-1.591, 2.767, -5.513], [-7.973, 4.605, -4.878], [-0.002, 1.843, -4.876], [-4.778, 4.607, -4.878], [-6.375, 1.845, -4.873], [-1.592, 4.606, -4.878], [-3.184, 1.846, -4.877], [-7.971, 4.602, -2.917], [0.0, 1.841, -2.917], [-4.783, 4.602, -2.917], [-6.377, 1.841, -2.917], [-1.594, 4.602, -2.917], [-3.188, 1.841, -2.917], [-6.377, 0.0, -2.277], [-7.971, 2.761, -2.277], [-3.188, 0.0, -2.277], [-4.783, 2.761, -2.277], [0.0, 0.0, -2.277], [-1.594, 2.761, -2.277], [-6.377, 0.0, -0.32], [-7.971, 2.761, -0.32], [-3.188, 0.0, -0.32], [-4.783, 2.761, -0.32], [0.0, 0.0, -0.32], [-1.594, 2.761, -0.32], [-7.971, 4.602, 0.32], [0.0, 1.841, 0.32], [-4.783, 4.602, 0.32], [-6.377, 1.841, 0.32], [-1.594, 4.602, 0.32], [-3.188, 1.841, 0.32], [-7.971, 4.602, 2.277], [0.0, 1.841, 2.277], [-4.783, 4.602, 2.277], [-6.377, 1.841, 2.277], [-1.594, 4.602, 2.277], [-3.188, 1.841, 2.277], [-6.377, 0.0, 2.917], [-7.971, 2.761, 2.917], [-3.188, 0.0, 2.917], [-4.783, 2.761, 2.917], [0.0, 0.0, 2.917], [-1.594, 2.761, 2.917], [-6.373, -0.02, 4.874], [-7.954, 2.772, 4.887], [-3.192, -0.023, 4.873], [-4.785, 2.766, 4.854], [-0.002, 0.02, 4.908], [-1.617, 2.77, 4.89], [-7.966, 4.617, 5.532], [-0.002, 1.888, 5.472], [-4.783, 4.588, 5.547], [-6.344, 1.816, 5.472], [-1.602, 4.615, 5.535], [-3.229, 1.81, 5.47], [-1.862, 2.69, 7.979], [-7.717, 2.711, 7.996], [-9.562, 0.255, 8.036], [-6.27, 1.756, 7.407], [-3.315, 1.739, 7.407], [-9.571, 2.02, 7.458], [-4.783, 4.561, 7.492], [-1.586, 4.619, 7.528], [-7.982, 4.629, 7.521], [-4.789, 2.753, 8.214], [-3.229, 5.481, 8.25], [-6.337, 5.496, 8.236], [-0.025, 3.656, 9.363], [-4.796, 2.838, 10.11], [-1.688, 2.681, 9.991], [-3.173, 5.534, 10.153], [-6.403, 0.07, 10.124], [-7.917, 2.734, 10.001], [-0.001, 5.553, 10.06], [-3.273, 1.89, 11.149], [-4.85, 4.728, 11.234], [-6.433, 1.958, 11.232], [-0.007, 1.693, 11.273], [-1.679, 4.505, 11.3], [-7.917, 4.641, 11.29], [-4.661, 1.297, 13.586], [-6.029, 3.69, 13.642], [-3.259, 4.507, 13.629], [-1.916, 2.185, 13.644], [-7.364, 0.606, 13.635], [-8.74, 3.044, 13.662], [-0.489, 5.448, 13.737], [-2.604, 0.619, 16.073], [-1.248, 3.807, 16.066], [-9.446, 1.426, 16.055], [-5.317, 5.312, 16.058], [-3.967, 2.944, 16.036], [-8.059, 4.555, 16.041], [-6.69, 2.153, 16.031], [-3.256, 4.576, 18.46], [-1.944, 2.195, 18.468], [-0.548, 5.371, 18.454], [-5.998, 3.756, 18.442], [-4.666, 1.373, 18.424], [-8.77, 2.983, 18.476], [-7.388, 0.596, 18.473]]}}], "notes_on_the_results": {"notes": ["in cells 1, 2, 3 and 4 one or more of the contact's atoms have at least four N neighbours, as in their nitride, which the mixed layer's thickness can miss; the barrier is that of this reacted interface", "in cells 1, 2, 3 and 4 the two interfaces together hold much more N than the semiconductor's formula gives, as the search could add and remove atoms; a real contact with less N to draw on could have another barrier", "at electron barriers under 0.29 eV the Fermi level is inside r²SCAN's own conduction band, whose electrons may hold the barrier up", "in 1 of its 4 cells the two crystals have mixed, so the interface isn't abrupt: the barrier there is that of the mixed layer found, and not of the contact's own crystal and face, and the interface energy includes the heat of that reaction, as far as this thin cell and short search let it go", "the search could add or remove atoms at the chemical potentials given, as if from a reservoir, and the interface energy includes what that gained; had the two crystals been their only source, with pure elements left over, the same cells would give 0.50 J/m², or less if those elements reacted in turn"]}, "run_times": ["structure search with the learned potential PET-MAD, 4 runs (71 to 168 atoms): 325 to 681 s each on 16 vCPUs (AMD EPYC, Intel Xeon).", "r²SCAN relaxation in our DFT code, 4 runs (71 to 168 atoms): 214 to 500 s each on 16 vCPUs (AMD EPYC, Intel Xeon).", "r²SCAN single point in our DFT code (122 atoms): 600 s on 16 vCPUs (AMD EPYC).", "r²SCAN single point in our DFT code, 3 runs (71 to 168 atoms): 83 to 251 s each on 16 vCPUs (AMD EPYC)."]}